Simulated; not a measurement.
{"formula": "Zr4Mn", "space_group": "I4/m", "property": "magnetic moments under pressure", "method": {"name": "r²SCAN, from cells of slightly less and more volume with the shape and atoms relaxed, at 0 K", "program": "dft", "known_error": "In our tests of r²SCAN on three strongly magnetic metals, the net moment's fall with pressure was within 12% of the measured one in two of them, but three times too small in YFe₂, and in 29 crystals whose d ln m/d ln V was 1 or more, another meta-GGA found no magnetic order in half, and typically differed by a factor of two in the rest."}, "notes": ["The remaining notes are on the crystal's structure and ground state.", "r²SCAN can give a metal moments that are too large, or that the real one lacks, and can choose the wrong order."], "caution": "Some of these results are doubtful; see the notes after them.", "structure": {"cell": {"a": 7.751, "c": 3.516}, "sites": [["Zr", "8h", 0.2207, 0.4134, 0], ["Mn", "2a", 0, 0, 0]], "relaxed_in": "r²SCAN", "starting_structure": "a calculated one from the Alexandria database"}, "values": {"log_moment_slope_with_log_volume": 1.93, "hydrostatic_bulk_modulus_GPa": 83.3}, "ground_state": {"method": "r²SCAN", "program": "dft", "energy_above_hull_meV_per_atom": 118, "magnetic_order": "antiferromagnetic"}, "notes_on_the_results": {"notes": ["With 2% less and more volume (steps of 0.02 in ln V), and the shape and atoms relaxed, in the same magnetic order, the pressure changes by +1.74 and −1.59 GPa, which is a bulk modulus of 83.3 GPa. Each 1% of volume changes a by 0.23% and c by 0.55%.", "The integral of the spin density's size, which is 0.98 μB per atom, changes by −4.00% when squeezed and by +3.73% when stretched, so d ln m/d ln V is 1.93.", "Its elastic constants didn't settle whether the structure is mechanically stable, and these results are for it with its symmetry kept."]}, "run_times": {"this_property": ["r²SCAN relaxation in a fixed cell, 7 runs (10 atoms, 450 k-points, spin-polarised): from 11 s (1 step) to 66 s (3 steps) on 16 vCPUs, summing to 3.4 min."]}}